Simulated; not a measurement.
{"formula": "La3GdO", "space_group": "Pm-3m", "property": "orbital make-up of the electronic states", "method": {"name": "r²SCAN+rVV10, with Löwdin's projections of the states", "program": "our DFT code", "known_error": "In our tests on 61 crystals, our DFT code and VASP agreed within 0.05 eV on a centre and 1 point on a share nine times in ten, but another choice of orbitals often changes a share by 10 to 60% of itself, and typically moves a centre by 0.1 eV, or by 0.3 for an early metal's d and 0.7 for a metal's p."}, "notes": ["Our DFT code projects the states on free atoms' orbitals, made orthogonal by Löwdin's method, and our own script averages over energy, so counts and shares are approximate.", "A shell's centre is the mean energy of the middle 80% of its filled states, over all its element's atoms, and its marks are the means around their 10% and 90% points. Its count includes its share of the bonds, so a formally empty shell has one too.", "What a shell has below the lowest energy that is counted, as in the 2s bands of N, O and F, is left out, so its count can be short.", "r²SCAN puts Gd's filled 4f states about 3 eV too high, and its empty ones too low.", "Energies are from the Fermi level, and states are counted down to −12 eV. A shell may have gaps between its marks, so its centre is a mean and needn't be a level. Weight in a distant band can pull a mark far out, and the centre too.", "Densities of states are of both spins, and are converged to about 5%, except beside narrow peaks and in dips. Those at the Fermi level are averaged over about 0.1 eV, so beside a steep edge they take in its tail.", "The rest of the states lies in shells that aren't named, such as most elements' outer s, or in no orbital, as between the atoms. Most metals' empty p shells aren't projected on, so their neighbours' counts and shares take in part of that weight.", "The d shells of La and Gd are wide enough to take in part of the neighbours' states, so their weight in the filled states and at the Fermi level can be too high.", "The f shell of La is empty in the free atom, so its count is mixed in from other states, and its weight in the filled states and at the Fermi level depends much on the projection.", "These states are calculated without spin–orbit coupling, which would split Gd 4f."], "caution": "The crystal's structure or ground state is in some doubt; see the notes after the results.", "values": {"filled_shells": {"La 5d": {"electrons_per_atom": 2.1, "centre_eV": -1.25, "lower_mark_eV": -4.4, "upper_mark_eV": -0.3}, "La 4f": {"electrons_per_atom": 0.1, "centre_eV": -1.74, "lower_mark_eV": -4.9, "upper_mark_eV": -0.2}, "Gd 5d": {"electrons_per_atom": 2.0, "centre_eV": -0.92, "lower_mark_eV": -1.6, "upper_mark_eV": -0.3}, "Gd 4f": {"electrons_per_atom": 7.0, "centre_eV": -5.4, "lower_mark_eV": -5.4, "upper_mark_eV": -5.4}, "O 2p": {"electrons_per_atom": 4.7, "centre_eV": -4.81, "lower_mark_eV": -5.5, "upper_mark_eV": -4.1}}, "states_at_the_fermi_level_per_eV_per_atom": 0.78, "mean_states_per_eV_per_atom_in_ranges_from_the_fermi_level": {"−1.5 to 0 eV": 1.02, "−0.3 to 0 eV": 0.72, "0 to 0.3 eV": 0.85, "0 to 1.5 eV": 1.14}, "shares_at_the_fermi_level_percent": {"La 5d": 62, "Gd 5d": 20, "La 4f": 7, "O 2p": 1, "Gd 4f": 1, "the rest": 9}, "states_at_the_fermi_level_per_eV_per_atom_of_its_element": {"La 5d": 0.81, "La 4f": 0.093, "Gd 5d": 0.77, "Gd 4f": 0.023, "O 2p": 0.029}}, "structure": {"cell": {"a": 5.173}, "sites": [["La", "3c", 0, 0.5, 0.5], ["Gd", "1a", 0, 0, 0], ["O", "1b", 0.5, 0.5, 0.5]], "relaxed_in": "r²SCAN+rVV10", "starting_structure": "a calculated one from the Alexandria database"}, "ground_state": {"method": "r²SCAN+rVV10", "program": "our DFT code", "energy_above_hull_meV_per_atom": 0, "magnetic_order": "antiferromagnetic"}, "notes_on_the_results": {"notes": ["Within 1.5 eV of the Fermi level the density of states, per eV and atom and averaged over about 0.1 eV, is highest (1.79) at the upper end of that range. Within 1.5 eV of the Fermi level it is lowest (0.71) at −0.10 eV.", "The remaining notes are on the crystal's structure and ground state.", "In its magnetic order, a distortion strains the crystal by up to 0.3%, which is averaged out in the structure that is given.", "r²SCAN+rVV10 can choose the wrong magnetic order in a metal."]}, "run_times": {"this_property": ["Our DFT code, r²SCAN+rVV10 single point with density of states (10 atoms, 175 k-points, 1,053-point k-mesh for the density of states, spin-polarised): 25 s on 16 vCPUs (AMD EPYC)."]}}